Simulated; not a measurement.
{"formula": "RbSr2USe5", "space_group": "Immm", "property": "effective masses", "method": {"name": "r²SCAN+rVV10 without spin–orbit coupling or phonons, as the bare bands' conductivity masses, averaged over each edge's carriers at 300 K", "program": "The DFT code and BoltzTraP2 26.3.1"}, "notes": ["A carrier's mass is the harmonic mean over directions.", "The distance to the next band is the least at one k-point, among the states within 0.1 eV of the edge.", "The moments are held in their order, which a real crystal may have lost at 300 K. Another order, even of nearly the same energy, can halve or double a heavy mass.", "In reality an actinide's 5f bands are much changed by spin–orbit coupling and by correlation, which are left out, so the figures for any edge that is made of them are only a rough guide.", "The remaining notes are on the crystal's structure and ground state.", "A partly filled 5f shell has several states in r²SCAN, and a calculation can end in one that is up to 0.1 eV per atom above the lowest, with another gap and another ranking of the magnetic orders.", "The ground state's moments on uranium are the spins alone, without the orbital moments that spin–orbit coupling brings. The real moments on uranium, and their order, may be quite different, or they may vanish.", "r²SCAN puts the filled 5f levels of uranium too high and the empty ones too low, so the real gap may be much wider than r²SCAN's.", "With spin–orbit coupling a gap in r²SCAN+rVV10 is usually too narrow, so it needn't be nearer the real one than the gap without.", "r²SCAN+rVV10 can choose the wrong magnetic order, or give one to a crystal that really has none."], "caution": "Some of these results are doubtful; see the notes after them.", "structure": {"cell": {"a": 5.301, "b": 7.673, "c": 14.76}, "sites": [["Rb", "2a", 0, 0, 0], ["Sr", "4j", 0.5, 0, 0.2911], ["U", "2c", 0.5, 0.5, 0], ["Se", "2d", 0.5, 0, 0.5], ["Se", "8l", 0, 0.2391, 0.3631]], "relaxed_in": "r²SCAN+rVV10", "starting_structure": "a calculated one from the Alexandria database"}, "values": {"electron_mass_mₑ": 5.4, "electron_masses_by_direction_mₑ": {"along a": 3.6, "along c": 5.3, "along b": 11}, "electron_density_of_states_mass_mₑ": 8.2, "effective_density_of_conduction_states_at_300_K_per_cm3": 5.9e+20, "distance_to_the_next_conduction_band_of_its_spin_eV": 0.0, "hole_mass_mₑ": 1.0, "hole_masses_by_direction_mₑ": {"along b": 0.39, "along c": 2.8, "along a": 12}, "hole_density_of_states_mass_mₑ": 2.8, "effective_density_of_valence_states_at_300_K_per_cm3": 1.2e+20, "distance_to_the_next_valence_band_of_its_spin_eV": 0.33}, "ground_state": {"method": "r²SCAN+rVV10", "program": "dft", "energy_above_hull_meV_per_atom": 87, "magnetic_order": "antiferromagnetic", "kind_of_order_is_decided_in_this_method": false}, "notes_on_the_results": {"notes": ["The gap of these bands, 0.85 eV, is well under HSE06's, 1.49, so their edges may be other states than the real ones, or have other shapes.", "The magnetic cell is twice as large as the crystal's primitive cell. That folds the bands, so the next band can be the same one, brought from another wavevector.", "The remaining notes are on the crystal's structure and ground state.", "The magnetic order is undecided, since the states that were compared may fill their orbitals differently."], "on_the_method": {"known_error": "We have no test on magnets or on bands as narrow as its electrons', whose masses depend strongly on the functional, and whose real carriers often hop as small polarons."}}, "run_times": {"this_property": ["r²SCAN+rVV10 single point with band energies, 7 runs (18 atoms, 64 k-points, spin-polarised): from 22 s (bands at 1 k-point) to 3.4 min (bands at 320 k-points) on 16 vCPUs, summing to 11 min.", "BoltzTraP2, band interpolation and Boltzmann transport (18 atoms, 12 bands, 496 irreducible k-points): 14 s on 4 vCPUs (AMD EPYC).", "Together these used 2.9 vCPU-hours."]}}